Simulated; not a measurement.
{"material": "amorphous SiO₂/largely crystalline HfO₂ with an oxide layer of 50% Ac and 50% Tl, at 3.6×10¹⁴ cations/cm²", "family": "thinner and thicker dipole layers between amorphous silica and largely crystalline hafnia", "design": {"dopant": "Ac", "codopant": "Tl", "share": 50, "cations": 4}, "added_cations_1e14_per_cm2": {"Ac": 1.81, "Tl": 1.81}, "method": "Learned potentials made this structure. NEP89 quenched the two films, and PET-MAD relaxed them, and then, with every mass set to 25 u, melted the middle of the stack at 5000 K, held it at 3200 K for 4.5 ps, cooled it to 1400 K in 9 ps and then to 100 K, and relaxed it. r²SCAN at 500 eV (PAW, Γ point, dipole correction) then relaxed it for up to 12 steps, towards 0.12 eV/Å. Atoms tagged 0 stayed where the potentials put them, and those tagged 2 moved as one body. The undoped stacks' and crystalline oxides' values were calculated beforehand in the DFT code, with the same PAW files. A threshold shift is the vacuum step of a blank, which is the same stack with a layer of HfO₂, less this stack's. The blank's layer has as many cations as this one. What HSE06 adds to the blank is taken from a blank with eight. No cell was tested for whether bonds still join the silica to the hafnia.", "check_against_measurements": "At this dose the method failed its check. With La, Al and Y, mean shifts from the blank were 0.165 V off, where predicting no shift gives 0.166, though the three came out in the measured order. From the stack with no layer, which wasn't the check's zero, they were 0.05 V off. The measured values were interpolated or scaled from other doses, and the other elements and quantities are unchecked at this one. No measured shift was compared for Ac. No measured shift was compared for Tl.", "limits": "There is no silicon channel, gate metal or fixed charge, and the layer was put at the interface by hand. The potentials have no explicit long-range electrostatics. PET-MAD's energies favour large dipoles more than r²SCAN's do, so it probably exaggerates differences between layers. The slab's free faces can set its gap. The melt's height is fixed by an assumed volume for each oxide, which the added thickness mostly repeats.", "note": "This is one small glass. Its step scatters from glass to glass by 0.6 to 1.2 V, depending on the layer, so only the mean of many is a prediction. A state's shares are as the DFT code divides it among the atoms, and another division would give other shares.", "zero_of_the_shifts": "The blank only adds HfO₂ to HfO₂, which should shift nothing, yet its vacuum step lies 0.21 ± 0.05 V from that of the stack with no layer, for an unknown cause. So the zero of these shifts is unsure by about that much, and those from the blank were mostly more negative than the measured ones.", "threshold_shift_of_all_cells_V": {"mean": -0.551, "standard_error": 0.073, "cells": 127, "mean_from_the_stack_with_no_layer": -0.332}, "r2SCAN": {"vacuum_step_hafnia_less_silica_eV": -0.35, "slab_gap_eV": 4.076, "highest_filled_state_shares": {"O": 0.94, "Si": 0.01, "Hf": 0.04, "Tl": 0.0, "Ac": 0.01}, "lowest_empty_state_shares": {"O": 0.53, "Si": 0.13, "Hf": 0.01, "Tl": 0.31, "Ac": 0.02}, "threshold_shift_V": -0.57, "largest_force_left_eV_per_angstrom": 0.105, "dopants": {"Ac": {"effective_coordination_number": 4.81, "oxygen_bond_angstrom": 2.487, "share_of_its_oxygens_on_Si": 0.44, "share_of_its_oxygens_on_Hf": 0.67}, "Tl": {"effective_coordination_number": 2.94, "oxygen_bond_angstrom": 2.575, "share_of_its_oxygens_on_Si": 1.0, "share_of_its_oxygens_on_Hf": 0.33}}, "Si_O_Si_bridges": 43, "oxygens_on_one_Si": 10, "O_O_bonds": 0}, "structure_from_the_learned_potentials": {"cell_angstrom": [10.5, 10.5, 28.0], "elements": "O Si O Si O O O O O O Si O Si O O O O Si O Si O O O Si O O Si O O O O Si Si Si O O Si O Si O O O O O O O Si Si Si O Si O Si Si O Si O O O O Si O Si Si O O O O O O Si O O Hf O O Hf Hf Hf Hf O Hf O O Hf O Hf Hf Hf Hf O Hf O O O Hf O O Hf Hf O O O O O O O O O O O Hf Hf O O O O O Hf O Hf Hf O Hf Hf O O O Hf O O O O O O O Hf O O O O O O O Tl Ac Tl O O O O Ac", "tags": "01110011101001001010010001100110000011100011000111010000011110111111101121121222211212222111122112211222212212121121222121121112222112111112121111111111", "positions_angstrom": [[3.092, 1.121, 7.595], [8.726, 8.02, 11.643], [5.544, 6.031, 9.558], [3.595, 10.186, 15.798], [2.183, 6.984, 5.803], [3.866, 6.94, 7.844], [2.027, 2.186, 9.58], [7.363, 7.072, 11.384], [1.73, 3.474, 11.648], [9.058, 6.115, 8.513], [1.727, 9.956, 11.014], [5.565, 9.463, 7.436], [1.804, 0.98, 8.56], [2.286, 8.501, 11.421], [3.583, 2.873, 5.78], [0.832, 9.074, 6.442], [8.913, 1.039, 9.832], [8.568, 6.41, 7.002], [1.858, 10.093, 9.408], [7.041, 9.083, 7.998], [3.903, 4.361, 8.078], [9.26, 7.978, 13.131], [1.005, 6.893, 8.115], [4.42, 4.039, 6.563], [9.868, 6.897, 6.113], [6.321, 4.542, 15.332], [8.633, 3.004, 12.383], [9.535, 0.22, 5.434], [8.294, 2.97, 8.063], [0.189, 10.204, 11.436], [3.879, 9.033, 14.739], [8.001, 0.454, 5.966], [0.483, 0.132, 6.168], [3.167, 1.306, 5.989], [6.786, 10.088, 5.229], [8.024, 4.979, 6.38], [3.34, 7.25, 11.462], [4.834, 7.93, 11.173], [7.203, 3.172, 15.224], [7.524, 7.674, 7.244], [7.779, 2.079, 5.788], [0.487, 0.898, 7.615], [6.754, 8.624, 9.501], [9.847, 4.058, 12.287], [7.997, 10.326, 7.496], [5.934, 3.531, 6.77], [3.774, 6.914, 6.2], [8.744, 2.642, 9.576], [2.681, 2.273, 11.07], [9.76, 7.784, 10.346], [7.532, 3.424, 6.712], [3.081, 6.113, 10.257], [3.947, 5.738, 8.951], [5.308, 9.598, 5.839], [4.627, 8.132, 5.488], [0.841, 7.464, 6.591], [4.285, 0.281, 5.422], [7.843, 3.134, 10.909], [3.431, 6.526, 12.862], [8.189, 9.603, 11.498], [9.212, 0.312, 11.242], [4.343, 5.45, 5.735], [10.368, 6.634, 9.34], [6.129, 7.374, 10.342], [10.195, 3.29, 9.816], [2.505, 0.732, 11.705], [0.52, 5.595, 10.397], [4.22, 2.58, 11.261], [9.019, 1.406, 12.456], [1.712, 0.873, 5.357], [0.379, 4.128, 11.033], [7.862, 3.341, 13.735], [3.727, 3.064, 20.765], [6.646, 8.247, 17.319], [2.596, 3.259, 17.102], [8.928, 8.311, 22.719], [1.186, 8.143, 17.544], [10.225, 3.06, 22.347], [2.313, 8.312, 21.246], [4.977, 3.06, 22.349], [6.448, 10.06, 20.957], [6.44, 1.296, 17.424], [7.856, 1.44, 18.988], [8.977, 6.559, 20.762], [9.231, 9.988, 18.579], [8.928, 1.313, 22.719], [10.224, 6.559, 22.347], [10.226, 10.059, 22.348], [7.562, 1.31, 21.244], [1.314, 4.835, 17.568], [2.561, 8.313, 19.137], [3.893, 3.032, 18.652], [7.944, 3.233, 16.767], [8.977, 10.059, 20.762], [3.679, 8.313, 22.723], [6.457, 4.885, 17.44], [2.501, 9.744, 17.015], [3.678, 4.817, 22.723], [2.312, 4.813, 21.248], [3.958, 6.644, 18.629], [5.032, 4.929, 18.876], [0.869, 4.81, 22.77], [3.678, 1.313, 22.722], [8.928, 4.812, 22.72], [1.2, 6.562, 20.958], [0.068, 6.476, 17.133], [8.978, 3.06, 20.761], [6.121, 8.309, 22.767], [0.028, 1.031, 15.242], [6.45, 3.06, 20.958], [0.107, 3.317, 16.905], [4.976, 10.059, 22.348], [1.207, 1.576, 16.629], [7.856, 8.305, 19.066], [6.12, 1.31, 22.77], [5.078, 8.42, 18.675], [1.199, 3.06, 20.96], [1.199, 10.062, 20.959], [7.563, 4.81, 21.244], [5.276, 6.595, 16.922], [2.312, 1.312, 21.248], [9.191, 6.503, 18.682], [10.386, 8.261, 19.065], [7.562, 8.311, 21.244], [3.818, 10.126, 18.707], [2.563, 4.833, 19.155], [5.108, 1.196, 18.956], [3.727, 10.062, 20.764], [4.976, 6.56, 22.348], [6.448, 6.56, 20.957], [3.728, 6.563, 20.763], [7.823, 4.702, 19.029], [2.955, 1.091, 15.405], [0.87, 8.311, 22.771], [6.818, 8.425, 15.312], [10.348, 1.191, 18.283], [9.253, 3.031, 18.488], [2.589, 1.305, 19.026], [10.346, 4.738, 18.985], [0.87, 1.31, 22.771], [7.783, 6.541, 17.227], [6.12, 4.809, 22.769], [4.94, 10.341, 16.808], [10.198, 9.302, 16.803], [4.952, 0.566, 12.978], [8.929, 9.84, 14.78], [5.357, 4.386, 12.046], [7.698, 10.101, 17.186], [5.436, 3.052, 17.33], [6.694, 1.632, 15.304], [2.565, 6.554, 17.145], [5.16, 6.977, 14.482]]}, "structure_after_r2SCAN": {"cell_angstrom": [10.5, 10.5, 28.0], "elements": "O Si O Si O O O O O O Si O Si O O O O Si O Si O O O Si O O Si O O O O Si Si Si O O Si O Si O O O O O O O Si Si Si O Si O Si Si O Si O O O O Si O Si Si O O O O O O Si O O Hf O O Hf Hf Hf Hf O Hf O O Hf O Hf Hf Hf Hf O Hf O O O Hf O O Hf Hf O O O O O O O O O O O Hf Hf O O O O O Hf O Hf Hf O Hf Hf O O O Hf O O O O O O O Hf O O O O O O O Tl Ac Tl O O O O Ac", "tags": "01110011101001001010010001100110000011100011000111010000011110111111101121121222211212222111122112211222212212121121222121121112222112111112121111111111", "positions_angstrom": [[3.092, 1.121, 7.595], [8.741, 7.923, 11.613], [5.53, 6.015, 9.534], [3.336, 10.103, 15.583], [2.183, 6.984, 5.803], [3.866, 6.94, 7.844], [2.044, 2.168, 9.586], [7.378, 6.999, 11.307], [1.73, 3.424, 11.66], [9.058, 6.115, 8.513], [1.71, 9.93, 10.971], [5.565, 9.463, 7.436], [1.804, 0.98, 8.56], [2.258, 8.469, 11.348], [3.583, 2.873, 5.78], [0.832, 9.074, 6.442], [8.802, 0.966, 9.791], [8.568, 6.41, 7.002], [1.88, 10.076, 9.368], [7.041, 9.083, 7.998], [3.903, 4.361, 8.078], [9.274, 7.818, 13.085], [1.005, 6.893, 8.115], [4.42, 4.039, 6.563], [9.868, 6.897, 6.113], [6.087, 4.398, 15.162], [8.587, 2.948, 12.337], [9.535, 0.22, 5.434], [8.294, 2.97, 8.063], [0.158, 10.18, 11.326], [3.694, 9.018, 14.473], [8.001, 0.454, 5.966], [0.483, 0.132, 6.168], [3.167, 1.306, 5.989], [6.786, 10.088, 5.229], [8.024, 4.979, 6.38], [3.251, 7.184, 11.433], [4.812, 7.794, 11.253], [6.994, 3.046, 15.076], [7.524, 7.674, 7.244], [7.779, 2.079, 5.788], [0.487, 0.898, 7.615], [6.688, 8.615, 9.496], [9.818, 3.986, 12.277], [7.997, 10.326, 7.496], [5.934, 3.531, 6.77], [3.774, 6.914, 6.2], [8.713, 2.581, 9.569], [2.684, 2.22, 11.089], [9.791, 7.743, 10.327], [7.532, 3.424, 6.712], [3.028, 6.088, 10.202], [3.947, 5.738, 8.951], [5.308, 9.598, 5.839], [4.627, 8.132, 5.488], [0.841, 7.464, 6.591], [4.285, 0.281, 5.422], [7.804, 3.114, 10.862], [3.164, 6.397, 12.787], [8.191, 9.512, 11.514], [9.168, 0.249, 11.195], [4.343, 5.45, 5.735], [10.382, 6.588, 9.333], [6.108, 7.339, 10.344], [10.191, 3.15, 9.848], [2.478, 0.68, 11.697], [0.489, 5.492, 10.353], [4.229, 2.499, 11.249], [8.963, 1.354, 12.382], [1.712, 0.873, 5.357], [0.369, 4.04, 11.037], [7.751, 3.275, 13.642], [3.495, 2.921, 20.57], [6.436, 8.093, 17.157], [2.355, 3.133, 16.917], [8.695, 8.167, 22.524], [0.947, 8.008, 17.359], [9.992, 2.916, 22.152], [2.081, 8.169, 21.052], [4.744, 2.917, 22.154], [6.216, 9.917, 20.762], [6.204, 1.16, 17.245], [7.624, 1.3, 18.812], [8.744, 6.416, 20.567], [9.003, 9.867, 18.399], [8.695, 1.169, 22.524], [9.992, 6.416, 22.152], [9.993, 9.916, 22.153], [7.329, 1.167, 21.049], [1.078, 4.706, 17.372], [2.324, 8.173, 18.941], [3.648, 2.89, 18.455], [7.701, 3.082, 16.612], [8.744, 9.916, 20.567], [3.446, 8.17, 22.528], [6.221, 4.737, 17.279], [2.298, 9.552, 16.788], [3.446, 4.673, 22.528], [2.08, 4.67, 21.053], [3.716, 6.503, 18.436], [4.793, 4.78, 18.7], [0.636, 4.667, 22.575], [3.446, 1.17, 22.527], [8.695, 4.668, 22.525], [0.967, 6.419, 20.764], [-0.168, 6.351, 16.952], [8.746, 2.917, 20.566], [5.889, 8.166, 22.572], [-0.277, 1.0, 15.072], [6.217, 2.916, 20.764], [-0.15, 3.206, 16.737], [4.743, 9.916, 22.154], [0.933, 1.462, 16.438], [7.633, 8.164, 18.881], [5.888, 1.166, 22.575], [4.84, 8.304, 18.458], [0.966, 2.917, 20.765], [0.967, 9.919, 20.764], [7.33, 4.667, 21.049], [5.062, 6.449, 16.784], [2.079, 1.168, 21.053], [8.969, 6.364, 18.497], [10.155, 8.126, 18.884], [7.329, 8.167, 21.049], [3.584, 9.993, 18.5], [2.327, 4.704, 18.957], [4.889, 1.045, 18.778], [3.495, 9.918, 20.569], [4.743, 6.416, 22.153], [6.216, 6.416, 20.762], [3.495, 6.42, 20.568], [7.591, 4.556, 18.85], [2.63, 0.982, 15.221], [0.637, 8.167, 22.576], [6.578, 8.286, 15.164], [10.113, 1.076, 18.128], [9.029, 2.9, 18.329], [2.352, 1.156, 18.822], [10.124, 4.615, 18.811], [0.637, 1.166, 22.576], [7.561, 6.383, 17.053], [5.888, 4.666, 22.574], [4.668, 10.298, 16.594], [10.001, 9.231, 16.645], [5.005, 0.303, 12.85], [8.688, 9.723, 14.629], [5.347, 4.3, 11.991], [7.46, 9.963, 17.016], [5.19, 2.909, 17.145], [6.477, 1.509, 15.094], [2.347, 6.418, 16.937], [4.895, 6.825, 14.371]]}, "run_times": ["melt and quench of 2 cells with the learned potential PET-MAD, 64 runs (152 atoms): 2,760 to 8,044 s each on 4 vCPUs (AMD EPYC).", "r²SCAN relaxation, 127 runs (152 atoms): 263 to 1,882 s each on 16 vCPUs (AMD EPYC, Intel Xeon).", "HSE06 single point, 4 runs (152 atoms): 665 to 1,235 s each on 16 vCPUs (AMD EPYC, Intel Xeon)."]}